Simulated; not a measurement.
{"formula": "Cr3RuN", "space_group": "Pm-3m", "property": "relaxed structure and formation energy", "method": {"name": "r²SCAN", "program": "dft", "known_error": "On magnetic metals in our tests, it missed measured formation enthalpies by 0.08 eV per atom and volumes by 2% on average. Its competing phases and elements may have used any of our builds. Put on one zero, their energies agreed within 0.13 meV per atom in nine of ten, but about one magnetic run in fifty ended in another state."}, "notes": ["A learned potential took the relaxation's first steps, and DFT finished it. No distortion of lower symmetry was looked for, except any that an order of spins or orbitals brings, so the crystal may be unstable against one.", "The hull is built from a list of measured and predicted phases of these elements, in the same method. Most of those were relaxed by a learned potential and then loosely by DFT, which in a few left the potential's cell as it was.", "In our tests the cohesive energies of 22 transition metals missed by 0.4 eV per atom on average, and a compound carries its elements' errors in proportion.", "The states at the Fermi level are averaged over about 0.1 eV.", "Our list of phases has no other structure of this formula, so none was compared.", "r²SCAN can give a metal moments that are too large, or that the real one lacks, and can choose the wrong order.", "r²SCAN puts the magnetic metals Cr, Fe and Co too low in energy beside many of their compounds, so this crystal's energy above the hull may be too high."], "caution": "Some of these results are doubtful; see the notes after them.", "structure": {"cell": {"a": 3.892}, "sites": [["Cr", "3c", 0, 0.5, 0.5], ["Ru", "1a", 0, 0, 0], ["N", "1b", 0.5, 0.5, 0.5]], "relaxed_in": "r²SCAN", "before_relaxation": {"source": "a calculated one from the Alexandria database", "space_group": "Pm-3m", "cell": {"a": 3.811}, "sites": [["Cr", "3c", 0, 0.5, 0.5], ["Ru", "1a", 0, 0, 0], ["N", "1b", 0.5, 0.5, 0.5]]}}, "values": {"formation_energy_eV_per_atom": -0.153, "energy_above_hull_meV_per_atom": 192, "cohesive_energy_eV_per_atom": 4.46, "band_gap_eV": 0.0, "states_at_fermi_level_per_eV_per_atom": 0.93, "unenhanced_sommerfeld_coefficient_mJ_per_K2_per_mol_of_atoms": 2.19, "density_g_per_cm3": 7.63, "volume_Å3_per_atom": 11.79, "magnetic_order": "antiferromagnetic", "kind_of_order_is_decided_in_this_method": true, "net_moment_μB_per_formula_unit": 0.0, "dimensions_of_bonding": 3, "is_polar": false, "nearest_neighbours_Å": {"Cr–N": 1.95, "Cr–Ru": 2.75}, "neighbours": {"Cr": "2 N at 1.95 Å (180° apart), 8 Cr at 2.75 Å and 4 Ru at 2.75 Å", "Ru": "12 Cr at 2.75 Å [cuboctahedron]", "N": "6 Cr at 1.95 Å [NCr₆ octahedron]"}, "shortest_distances_of_other_pairs_Å": {"Ru–Ru": 3.89}, "lowest_mixture_of_other_formulas": [{"formula": "CrN", "space_group": "Fm-3m", "share_of_atoms": 0.4, "formation_energy_eV_per_atom": -0.862, "structure_is_from": "the Materials Project"}, {"formula": "Cr", "share_of_atoms": 0.4}, {"formula": "Ru", "share_of_atoms": 0.2}], "energy_above_that_mixture_meV_per_atom": 192}, "notes_on_the_results": {"notes": ["The formation energy is relative to antiferromagnetic bcc Cr, hcp Ru and N₂ molecules.", "In its magnetic order, a distortion strains the crystal by up to 1.1%, which is averaged out in the structure that is given."]}, "run_times": {"relaxation_and_ground_state": ["The learned potential PET-OMat, first guess at the structure, which DFT may not use (5 atoms): 8 s on 4 vCPUs (AMD EPYC).", "r²SCAN single point, 30 runs: from 4 s (5 atoms, 256 k-points, spin-polarised) to 17 s (10 atoms, 432 k-points, spin-polarised, light settings) on 4 vCPUs (AMD EPYC), summing to 5.0 min.", "r²SCAN single point, 3 runs (10 atoms, spin-polarised): from 7 s to 9 s (both of those: 7×7×7 k-mesh, light settings) on 16 vCPUs (AMD EPYC), summing to 24 s.", "r²SCAN relaxation, 5 runs (5 atoms, 686 k-points, spin-polarised): from 11 s (6 steps) to 21 s (7 steps) on 4 vCPUs (AMD EPYC), summing to 85 s.", "r²SCAN relaxation, 4 runs (spin-polarised): from 8 s (5 atoms, 1,458 k-points, 4 steps) to 20 s (10 atoms, 384 k-points, 9 steps) on 16 vCPUs, summing to 49 s.", "r²SCAN single point, 6 runs (5 atoms, spin-polarised, light settings): from 10 s to 68 s (both of those: 864 k-points) on 4 vCPUs (AMD EPYC), summing to 2.8 min.", "r²SCAN single point with band energies (10 atoms, 9×9×9 k-mesh, bands at 189 k-points, spin-polarised): 13 s on 16 vCPUs (AMD EPYC).", "Together these used 60 vCPU-minutes."]}}